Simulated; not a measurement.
{"formula": "ScZrP", "space_group": "P-62m", "property": "relaxed structure and formation energy", "method": {"name": "r²SCAN", "program": "dft", "known_error": "On compounds other than oxides and halides in our tests, it missed measured formation enthalpies by 0.06 eV per atom and volumes by 1.6% on average. Its competing phases and elements may have used any of our builds. Put on one zero, their energies agreed within 0.13 meV per atom in nine of ten, but about one magnetic run in fifty ended in another state."}, "notes": ["A learned potential took the relaxation's first steps, and DFT finished it. No distortion of lower symmetry was looked for, except any that an order of spins or orbitals brings, so the crystal may be unstable against one.", "The hull is built from a list of measured and predicted phases of these elements, in the same method. Most of those were relaxed by a learned potential and then loosely by DFT, which in a few left the potential's cell as it was.", "In our tests the cohesive energies of 22 transition metals missed by 0.4 eV per atom on average, and a compound carries its elements' errors in proportion.", "The states at the Fermi level are averaged over about 0.1 eV.", "A label such as P1 counts that element's sites, in the structure's order.", "The formation energy is relative to hcp Sc (ferromagnetic in r²SCAN, unlike the real metal; the moments lower that metal by about 40 meV per Sc atom), ω-Zr (lower in r²SCAN than its usual form) and black P (measured enthalpies usually start from red P or else from white P, which lies higher).", "Our list of phases has no other structure of this formula, so none was compared."], "structure": {"cell": {"a": 7.161, "c": 3.695}, "sites": [["Sc", "3f", 0.2539, 0, 0], ["Zr", "3g", 0.591, 0, 0.5], ["P", "1b", 0, 0, 0.5], ["P", "2c", "1/3", "2/3", 0]], "relaxed_in": "r²SCAN", "before_relaxation": {"source": "a calculated one from the Alexandria database", "space_group": "P-62m", "cell": {"a": 7.166, "c": 3.7}, "sites": [["Sc", "3f", 0.2539, 0, 0], ["Zr", "3g", 0.5906, 0, 0.5], ["P", "1b", 0, 0, 0.5], ["P", "2c", "1/3", "2/3", 0]]}}, "values": {"formation_energy_eV_per_atom": -1.193, "energy_above_hull_meV_per_atom": 18, "cohesive_energy_eV_per_atom": 5.56, "band_gap_eV": 0.0, "states_at_fermi_level_per_eV_per_atom": 0.55, "unenhanced_sommerfeld_coefficient_mJ_per_K2_per_mol_of_atoms": 1.3, "density_g_per_cm3": 5.08, "volume_Å3_per_atom": 18.23, "magnetic_order": "none", "dimensions_of_bonding": 3, "is_polar": false, "nearest_neighbours_Å": {"Sc–P": 2.59, "Zr–P": 2.85}, "neighbours": {"Sc": "4 P (2 at 2.59 and 2 at 2.72 Å), 6 Zr (2 at 3.04 and 4 at 3.16 Å) and 4 Sc (2 at 3.15 and 2 at 3.69 Å) [ScP₄ tetrahedron, angles 91 to 117°]", "Zr": "5 P (4 at 2.85 and 1 at 2.93 Å), 6 Sc (2 at 3.04 and 4 at 3.16 Å) and 6 Zr (2 at 3.69 and 4 at 3.75 Å)", "P1": "6 Sc at 2.59 Å and 3 Zr at 2.93 Å [PSc₆Zr₃ tricapped trigonal prism]", "P2": "3 Sc at 2.72 Å and 6 Zr at 2.85 Å"}, "lowest_mixture_of_other_formulas": [{"formula": "Sc3P2", "space_group": "Pnma", "share_of_atoms": 0.556, "formation_energy_eV_per_atom": -1.425, "structure_is_from": "the Materials Project"}, {"formula": "Zr3P", "space_group": "P4_2/n", "share_of_atoms": 0.444, "formation_energy_eV_per_atom": -0.944, "structure_is_from": "the Materials Project"}], "energy_above_that_mixture_meV_per_atom": 18}, "notes_on_the_results": {"notes": ["Through its 4 P, Sc shares edges with 2 Sc and 6 Zr, and corners with 10 Sc (Sc–P–Sc 91 to 139°) and 6 Zr. Through its 5 P, Zr shares edges with 6 Sc and 6 Zr, and corners with 6 Sc and 10 Zr (Zr–P–Zr 120 to 135°).", "The relaxed crystal is itself among the listed phases, one from Alexandria.", "No lower state came from starting with parallel or opposed spins."]}, "run_times": {"relaxation_and_ground_state": ["The learned potential PET-MAD, first guess at the structure, which DFT may not use (9 atoms): 13 s on 4 vCPUs (AMD EPYC).", "r²SCAN single point, 9 runs: from 10 s (9 atoms, 250 k-points, light settings) to 38 s (18 atoms, 5×5×5 k-mesh, spin-polarised, light settings) on 4 vCPUs (AMD EPYC), summing to 3.1 min.", "r²SCAN single point, 3 runs (18 atoms, 180 k-points, spin-polarised, light settings): 17 to 25 s each on 16 vCPUs (AMD EPYC), summing to 65 s.", "r²SCAN relaxation (9 atoms, 270 k-points, 5 steps): 24 s on 4 vCPUs (AMD EPYC).", "r²SCAN single point with band energies (9 atoms, 396 k-points, bands at 132 k-points): 9 s on 16 vCPUs (AMD EPYC).", "Together these used 34 vCPU-minutes."]}}